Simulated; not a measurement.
{"formula": "InS", "space_group": "P6_3/mmc", "property": "effective masses", "method": {"name": "r²SCAN+rVV10 without spin–orbit coupling or phonons, as the bare bands' conductivity masses, averaged over each edge's carriers at 300 K", "program": "The DFT code and BoltzTraP2 26.3.1", "known_error": "In our tests against HSE06 with spin–orbit coupling, r²SCAN's mean masses were 8% off for the electrons of 12 semiconductors and 13% off for the holes of nine, which were mostly too light."}, "notes": ["A carrier's mass is the harmonic mean over directions.", "The distance to the next band is the least at one k-point, among the states within 0.1 eV of the edge.", "The remaining notes are on the crystal's structure and ground state.", "The gap in r²SCAN+rVV10 is typically 20 to 30% too narrow, by our tests."], "structure": {"cell": {"a": 3.869, "c": 16.212}, "sites": [["In", "4e", 0, 0, 0.164], ["S", "4f", "1/3", "2/3", 0.0917]], "relaxed_in": "r²SCAN+rVV10", "starting_structure": "a calculated one from the Alexandria database"}, "values": {"electron_mass_mₑ": 0.19, "electron_masses_by_direction_mₑ": {"in the ab plane": 0.2, "along c": 0.16}, "electron_density_of_states_mass_mₑ": 0.18, "effective_density_of_conduction_states_at_300_K_per_cm3": 1.9e+18, "conduction_bottom_at": "Γ", "distance_to_the_next_conduction_band_eV": 0.8, "hole_mass_mₑ": 0.42, "hole_masses_by_direction_mₑ": {"in the ab plane": 2.0, "along c": 0.16}, "hole_density_of_states_mass_mₑ": 0.85, "effective_density_of_valence_states_at_300_K_per_cm3": 2e+19, "valence_top_at": "Γ", "distance_to_the_next_valence_band_eV": 1.03}, "measured": ["Measured on InS (orthorhombic, Pnnm): electron mass 0.4 m_e."], "ground_state": {"method": "r²SCAN+rVV10", "program": "dft", "energy_above_hull_meV_per_atom": 15, "magnetic_order": "none"}, "notes_on_the_results": {"notes": ["The remaining notes are on the crystal's structure and ground state.", "The crystal lies 15 meV per atom above another structure of this formula, a measured one (COD 1540925) in space group Pnnm."]}, "run_times": {"this_property": ["r²SCAN+rVV10 single point with band energies, 3 runs (8 atoms, 72 k-points): from 8 s (bands at 32 k-points) to 14 s (bands at 80 k-points) on 4 vCPUs (AMD EPYC), summing to 33 s.", "r²SCAN+rVV10 single point with band energies, 3 runs (8 atoms, 72 k-points): from 6 s (bands at 320 k-points) to 9 s (bands at 126 k-points) on 16 vCPUs (AMD EPYC), summing to 23 s.", "BoltzTraP2, band interpolation and Boltzmann transport (8 atoms, 2 bands, 273 irreducible k-points): 17 s on 4 vCPUs (Intel Xeon).", "Together these used 9.5 vCPU-minutes."]}}